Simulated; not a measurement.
{"subject": "Diffusion of one Pd adatom at a B step (with a triangular microfacet) of Al(111)", "series": ["Adatoms at a B step (with a triangular microfacet) of Al(111), in which the adatom changes", "Pd adatoms at a B step (with a triangular microfacet) of metals' close-packed faces, in which the substrate's metal changes"], "substrate": "The cell has Al₉₆ and one adatom, in 11.28 × 13.23 Å at 90°, and is 25.3 Å high. It was cut from the fcc crystal (a = 3.990 Å in r²SCAN+rVV10), with close-packed rows along x, and its lowest 48 atoms are held. The slab is the vicinal (3 3 2) face, whose straight steps have no kinks and lie only five or six rows apart. The clean slab was relaxed in each semilocal method, also from one random shake, which found nothing lower by over 0.02 eV. No other reconstruction was tried, whatever the real face does.", "method": {"r²SCAN+rVV10": "Plane-wave PAW in the DFT code, with a cutoff of 450 eV (the middle of a smooth one), 3 × 3 k-points centred on Γ, Gaussian smearing of 0.15 eV extrapolated to zero, and a dipole correction. Sites and saddles were run without spin, unless a test of each found a lower magnetic state. Each site and saddle is converged to 0.03 eV/Å on DFT's own forces, and each saddle's DFT curvature along its path is negative or nearly zero, unless a doubt says otherwise. Forces had an SCF tolerance of 1e-6 eV an atom, which is looser than the default. Each energy had the default, and the program's search for lower electronic states.", "PBEsol": "Converged in the same way at its own lattice constant (+0.6%), with a cutoff of 420 eV. Its points began at r²SCAN+rVV10's, and it had no search of its own for other sites or paths.", "RPBE": "Converged in the same way at its own lattice constant (+1.9%), with a cutoff of 420 eV. Its points began at r²SCAN+rVV10's, and it had no search of its own for other sites or paths.", "search": "The learned potential PET-MAD-S v1.6.0, corrected to this case's 35 r²SCAN+rVV10 points, proposed the structures. From 19 unlike places it found 12 sites and traced 10 paths between sites, and 3 exchanges with one surface atom, of which DFT followed the lowest if it came within about 0.6 eV of the hops. Every energy here is DFT's, but which sites a saddle joins, and the stability of each point in other directions, rest on that corrected potential.", "left_out": "The energies have no zero-point or thermal part, and no spin–orbit coupling. The cell is neutral, and the surface has no defects but those named."}, "known_errors": ["Against 5 measured barriers along steps, r²SCAN+rVV10's median error is 35% (0.27 eV), and against 10 measured Ehrlich–Schwoebel barriers it is 0.15 eV (120% of their mean size), with 0.68 eV the worst. PBEsol's are 39% and 136%, and RPBE's 30% and 98%. Always guessing the median measured value would err by 18% and 0.05 eV (44%), so both miss our marks. It was noticed afterwards that one measured descent probably counts from a trap at the step's brink. Counted so, r²SCAN+rVV10's median error falls to 0.10 eV (85%), which still misses. Real steps have kinks, at which descent can be easier. On flat faces, mostly of metals, r²SCAN+rVV10's barriers have a median error of 26% against 87 measurements, which misses our mark of 20%.", "Against 26 measured adsorption energies of metal atoms, nearly all on metals, r²SCAN+rVV10's median error is 26% (0.53 eV; always guessing the measured median gives 15%), and it binds too strongly in 21. That misses our mark of 10%.", "A harder search from other starts, begun on another potential, was made for 7 random cases of this sort (1 slower one had not ended, and may do worse). It changed none of 27 barriers by over 0.03 eV, and 1 more had a value in only one of the searches. Rearranged structures are only met by chance, and it met one over 0.1 eV below the usual search's lowest in none of those cases.", "In 4 random cases at steps, one more layer with a finer k-mesh and more vacuum changed barriers by a mean of 0.02 eV (4% of their mean size) and at most 0.05 eV, and adsorption energies by a mean of 0.01 eV (1% or less of their mean size) and at most 0.01 eV. It changed one case's Ehrlich–Schwoebel barriers by more, from +0.09 to -0.06 eV by a hop, and from -0.07 to -0.16 by exchange. Wider terraces weren't tried. "], "meanings": "An adsorption energy is from the clean slab and the free atom, and is negative where the atom binds. The terrace's hop runs along the step, between the first and second rows behind the edge's own. A barrier for descending counts from the lowest site at the brink, or from the terrace's if the brink has none. An Ehrlich–Schwoebel barrier is the descent's saddle less that of the terrace's hop. In an exchange the adatom takes the place of an atom of the edge, and pushes it out to the step's foot. Exchange on the terrace and along the foot isn't covered, though on some (100) faces it is the terrace's easier move.", "doubts": ["Some of these results are doubtful; see the notes after them."], "energies_eV": {"barrier for hopping along the step's foot": {"r²SCAN+rVV10": 0.621, "PBEsol": 0.595, "RPBE": 0.535}, "barrier for descending by a hop": {"r²SCAN+rVV10": 0.648, "PBEsol": 0.586, "RPBE": 0.532}, "barrier for descending by exchange": {"r²SCAN+rVV10": 0.06, "PBEsol": 0.03, "RPBE": 0.073}, "energy at the step's foot, from the terrace": {"r²SCAN+rVV10": -0.96, "PBEsol": -0.962, "RPBE": -0.75}, "adsorption energy at the step's foot": {"r²SCAN+rVV10": -5.527, "PBEsol": -5.652, "RPBE": -4.435}, "adsorption energy in the rearranged structure": {"r²SCAN+rVV10": -5.678}}, "not_found": ["The barrier for hopping on the terrace isn't given in r²SCAN+rVV10, PBEsol and RPBE, as r²SCAN+rVV10's lowest route has its top at the brink, between the edge's row and the first one behind it. That route's top lies 0.06, 0.08 and 0.05 eV above the site.", "Nor is any Ehrlich–Schwoebel barrier given in r²SCAN+rVV10, PBEsol and RPBE, as those count from the terrace's saddle."], "agreement_between_methods": ["The barrier for hopping along the step's foot spans 0.086 eV among these 3 methods, or 15% of their mean size.", "The adsorption energy at the step's foot spans 1.217 eV among these 3 methods, or 23% of their mean size.", "Of descent by a hop and descent by exchange, descent by exchange is lower in r²SCAN+rVV10, PBEsol and RPBE.", "They agree on the sign of each energy that more than one of them gives."], "rates_per_second": {"about": "At 25, 100, 250 and 400 °C, for crossing one copy of that saddle from the site that its barrier counts from, by transition-state theory with no tunnelling or recrossing. Every method takes r²SCAN+rVV10's prefactors, which treat the adatom alone, on a held slab, as a quantum harmonic oscillator. The prefactors haven't been checked against measurements, and an error of 0.1 eV in a barrier changes a rate 49-fold at 25 °C and 5.6-fold at 400 °C.", "hopping along the step's foot": {"prefactor": "2.4e12, 2.4e12, 2.4e12, 2.4e12 (from vibrations of 2.7, 3.5 and 4.5 THz at the site, and 4.0 and 4.4 THz across the saddle)", "r²SCAN+rVV10": "7.5e1, 9.7e3, 2.4e6, 5.3e7", "PBEsol": "2.1e2, 2.2e4, 4.4e6, 8.3e7", "RPBE": "2.1e3, 1.4e5, 1.7e7, 2.3e8", "fastest_over_slowest": "28, 15, 6.7, 4.4"}, "descending by a hop": {"prefactor": "2.5e12, 2.5e12, 2.5e12, 2.5e12 (from vibrations of 2.9, 3.3 and 4.9 THz at the site, and 4.0 and 4.7 THz across the saddle)", "r²SCAN+rVV10": "2.8e1, 4.4e3, 1.4e6, 3.5e7", "PBEsol": "3.1e2, 3.0e4, 5.7e6, 1.0e8", "RPBE": "2.5e3, 1.6e5, 1.9e7, 2.6e8", "fastest_over_slowest": "91, 37, 13, 7.4"}, "descending by exchange": {"prefactor": "2.4e12, 2.4e12, 2.4e12, 2.4e12 (assumed to be that for hopping along the step's foot, so these rates may be tenfold off or more)", "note": "The barrier is under 3 kT from 25 °C in r²SCAN+rVV10, PBEsol and RPBE. The motion is then no longer by separate hops, and the rate is only a scale.", "r²SCAN+rVV10": "2.3e11, 3.6e11, 6.2e11, 8.4e11", "PBEsol": "7.3e11, 9.3e11, 1.2e12, 1.4e12", "RPBE": "1.4e11, 2.4e11, 4.7e11, 6.7e11", "fastest_over_slowest": "5.3, 3.8, 2.6, 2.1"}}, "sites_and_saddles_in_r²SCAN+rVV10": {"terrace site": {"nearest_neighbours_A": "2 Al at 2.34, 1 Al at 2.60, 1 Al at 2.68", "distance_beyond_the_edge's_row_A": -2.49, "height_over_the_edge's_row_A": 1.58, "most_displaced_atom_of_the_slab": "Al, by 0.28 Å", "adatom's_Hirshfeld_moment_muB": 0.0, "change_in_the_work_function_eV": -0.05, "atoms_around_the_adatom_A": "Pd 0.00 0.00 0.00; Al 1.65 0.38 -1.62; Al -1.65 0.38 -1.62; Al 0.00 -1.95 -1.73; Al 0.00 2.50 -0.96; Al 0.00 1.67 -3.62; Al 2.87 -2.02 -1.95; Al -2.87 -2.02 -1.95; Al 2.88 2.77 -1.12; Al -2.88 2.77 -1.12"}, "saddle on the terrace, whose barrier isn't given": {"energy_over_the_terrace_site_eV": 0.055, "nearest_neighbours_A": "2 Al at 2.35, 1 Al at 2.44", "distance_beyond_the_edge's_row_A": -1.88, "height_over_the_edge's_row_A": 1.63, "most_displaced_atom_of_the_slab": "Al, by 0.18 Å", "adatom's_Hirshfeld_moment_muB": 0.0, "change_in_the_work_function_eV": -0.08, "adatom's_rough_share_of_the_motion_along_the_path": 0.64, "atoms_around_the_adatom_A": "Pd 0.00 0.00 0.00; Al 1.58 -0.24 -1.73; Al -1.58 -0.24 -1.73; Al 0.00 2.12 -1.21; Al 0.00 -2.56 -1.98; Al -2.88 2.16 -1.27; Al 2.88 2.16 -1.27; Al 0.00 1.07 -3.79"}, "site at the brink": {"energy_over_the_terrace_site_eV": -0.058, "nearest_neighbours_A": "2 Al at 2.37, 1 Al at 2.41", "distance_beyond_the_edge's_row_A": -0.62, "height_over_the_edge's_row_A": 1.67, "most_displaced_atom_of_the_slab": "Al, by 0.15 Å", "adatom's_Hirshfeld_moment_muB": 0.0, "change_in_the_work_function_eV": -0.12, "atoms_around_the_adatom_A": "Pd 0.00 0.00 0.00; Al -1.55 0.97 -1.52; Al 1.55 0.97 -1.52; Al 0.00 -1.48 -1.89; Al -2.85 -1.46 -1.94; Al 2.85 -1.46 -1.94; Al 0.00 2.28 -3.53"}, "saddle of the descent by a hop": {"energy_over_the_terrace_site_eV": 0.59, "nearest_neighbours_A": "2 Al at 2.31", "distance_beyond_the_edge's_row_A": 0.9, "height_over_the_edge's_row_A": 1.42, "most_displaced_atom_of_the_slab": "Al, by 0.18 Å", "adatom's_Hirshfeld_moment_muB": 0.0, "change_in_the_work_function_eV": -0.12, "adatom's_rough_share_of_the_motion_along_the_path": 0.92, "atoms_around_the_adatom_A": "Pd 0.00 0.00 0.00; Al 1.59 -0.64 -1.55; Al -1.59 -0.64 -1.55; Al 0.00 -2.96 -1.91; Al 0.00 0.73 -3.52; Al -2.84 -3.03 -1.96; Al 2.84 -3.03 -1.96; Al -4.29 -0.66 -1.58; Al 4.29 -0.66 -1.58; Al 1.40 -1.70 -4.06; Al -1.40 -1.70 -4.06; Al -2.84 0.75 -3.59; Al 2.84 0.75 -3.59"}, "saddle of the descent by exchange": {"energy_over_the_terrace_site_eV": 0.002, "nearest_neighbours_A": "1 Al at 2.34, 1 Al at 2.36, 1 Al at 2.47", "distance_beyond_the_edge's_row_A": -0.84, "height_over_the_edge's_row_A": 1.56, "most_displaced_atom_of_the_slab": "Al, by 0.38 Å", "adatom's_Hirshfeld_moment_muB": 0.0, "change_in_the_work_function_eV": -0.06, "adatom's_rough_share_of_the_motion_along_the_path": 0.56, "atoms_around_the_adatom_A": "Pd 0.00 0.00 0.00; Al -1.16 1.41 -1.46; Al 0.56 -1.38 -1.84; Al 1.86 1.03 -1.27; Al -2.26 -1.18 -1.65; Al -0.96 0.05 -3.89; Al 3.35 -1.29 -1.80"}, "site at the step's foot": {"energy_over_the_terrace_site_eV": -0.96, "nearest_neighbours_A": "1 Al at 2.37, 1 Al at 2.53, 1 Al at 2.54, 2 Al at 2.56", "distance_beyond_the_edge's_row_A": 2.15, "height_over_the_edge's_row_A": -0.43, "most_displaced_atom_of_the_slab": "Al, by 0.26 Å", "adatom's_Hirshfeld_moment_muB": 0.0, "change_in_the_work_function_eV": 0.05, "atoms_around_the_adatom_A": "Pd 0.00 0.00 0.00; Al 0.00 -0.90 -2.20; Al -1.46 -2.08 0.06; Al 1.45 -2.08 0.06; Al 1.43 1.56 -1.45; Al -1.43 1.55 -1.45; Al 2.84 -0.80 -2.02; Al -2.85 -0.81 -2.02; Al 0.00 4.00 -1.18"}, "saddle along the step's foot": {"energy_over_the_terrace_site_eV": -0.339, "nearest_neighbours_A": "1 Al at 2.39, 1 Al at 2.43, 2 Al at 2.45", "distance_beyond_the_edge's_row_A": 1.97, "height_over_the_edge's_row_A": -0.54, "most_displaced_atom_of_the_slab": "Al, by 0.39 Å", "adatom's_Hirshfeld_moment_muB": 0.0, "change_in_the_work_function_eV": 0.02, "adatom's_rough_share_of_the_motion_along_the_path": 0.68, "atoms_around_the_adatom_A": "Pd 0.00 0.00 0.00; Al 0.00 -2.36 0.41; Al 0.00 1.88 -1.54; Al -1.44 -0.70 -1.85; Al 1.44 -0.70 -1.85; Al 2.82 -2.05 0.23; Al -2.82 -2.05 0.23; Al 2.83 1.73 -1.44; Al -2.83 1.73 -1.44; Al 0.00 -3.14 -2.30; Al 0.00 0.50 -4.05"}, "rearranged structure": {"energy_over_the_terrace_site_eV": -1.111, "nearest_neighbours_A": "1 Al at 2.52, 1 Al at 2.57, 1 Al at 2.61, 2 Al at 2.63, 2 Al at 2.78, 1 Al at 2.80", "distance_beyond_the_edge's_row_A": -0.15, "height_over_the_edge's_row_A": -0.25, "most_displaced_atom_of_the_slab": "Al, by 2.45 Å, with its neighbours 1 Pd at 2.57, 1 Al at 2.65, 1 Al at 2.66, 1 Al at 2.79, 1 Al at 2.86 Å", "adatom's_Hirshfeld_moment_muB": 0.0, "change_in_the_work_function_eV": 0.04, "atoms_around_the_adatom_A": "Pd 0.00 0.00 0.00; Al -0.02 -0.99 -2.31; Al 0.98 2.33 0.47; Al 1.41 -2.20 -0.14; Al -1.40 -2.22 -0.12; Al -1.37 1.51 -1.65; Al -2.76 0.11 0.27; Al 2.76 0.19 0.23; Al 1.43 1.38 -1.97; Al -2.85 -0.95 -2.28; Al 2.85 -0.98 -2.30; Al -0.06 3.96 -1.36"}}, "clean_surface": {"work_function_eV": {"r²SCAN+rVV10": 4.13, "PBEsol": 4.11, "RPBE": 3.99}}, "free_atom": {"moment_muB": {"r²SCAN+rVV10": 0.0, "PBEsol": 0.0, "RPBE": 0.0}}, "notes_on_the_results": {"doubts": ["The search met a structure in which the atom has gone beneath the surface, or displaced or reacted with its atoms, and which is 0.15 eV lower in r²SCAN+rVV10. So any barriers are those of a metastable adatom. In r²SCAN+rVV10 that structure is the exchange's end."]}, "run_times": ["r²SCAN+rVV10 relaxation of a bulk metal in the DFT code (1 atoms): 7 s on 8 vCPUs (AMD EPYC).", "r²SCAN+rVV10 relaxation of a clean slab (96 atoms): 130 s on 16 vCPUs (AMD EPYC).", "search for sites and paths on the learned potential PET-MAD-S v1.6.0 (97 atoms): 910 s on 8 vCPUs (AMD EPYC).", "r²SCAN+rVV10 single points that steer the search in the DFT code, 8 runs (97 atoms): 13 to 17 s each on one H100.", "search for sites and paths on the learned potential PET-MAD-S v1.6.0, corrected to the DFT points so far, 4 runs (97 atoms): 514 to 2,013 s each on 8 vCPUs (AMD EPYC, Intel Xeon).", "r²SCAN+rVV10 points that settle a minimum, and its search for lower states, in the DFT code, 4 runs (97 atoms): 32 to 36 s each on one H100.", "r²SCAN+rVV10 points that settle a saddle, and its search for lower states, in the DFT code, 5 runs (97 atoms): 27 to 43 s each on one H100.", "r²SCAN+rVV10 single point of a clean slab, with the search for lower states, in the DFT code (96 atoms): 420 s on 16 vCPUs (Intel Xeon Platinum 8488C).", "r²SCAN+rVV10 states of a free atom in the DFT code (1 atoms): 108 s on 8 vCPUs (AMD EPYC).", "r²SCAN+rVV10 single points for the adatom's vibrations in the DFT code, 6 runs (97 atoms): 19 to 29 s each on one H100.", "PBEsol relaxation of a bulk metal in the DFT code (1 atoms): 5 s on 8 vCPUs (AMD EPYC).", "PBEsol relaxation of a clean slab, 2 runs (96 atoms): 25 to 84 s each on 16 vCPUs (AMD EPYC).", "PBEsol single point of a clean slab, with the search for lower states, in the DFT code (96 atoms): 185 s on 16 vCPUs (Intel Xeon 6975P-C).", "PBEsol states of a free atom in the DFT code (1 atoms): 14 s on 8 vCPUs (AMD EPYC).", "PBEsol points that settle a minimum, and its search for lower states, in the DFT code, 3 runs (97 atoms): 22 to 24 s each on one H100.", "PBEsol points that settle a saddle, and its search for lower states, in the DFT code, 4 runs (97 atoms): 28 to 43 s each on one H100.", "RPBE relaxation of a bulk metal in the DFT code (1 atoms): 6 s on 8 vCPUs (AMD EPYC).", "RPBE relaxation of a clean slab, 2 runs (96 atoms): 47 to 169 s each on 16 vCPUs (Intel Xeon, Intel Xeon 6975P-C).", "RPBE single point of a clean slab, with the search for lower states, in the DFT code (96 atoms): 133 s on 16 vCPUs (AMD EPYC).", "RPBE states of a free atom in the DFT code (1 atoms): 18 s on 8 vCPUs (AMD EPYC).", "RPBE points that settle a minimum, and its search for lower states, in the DFT code, 3 runs (97 atoms): 24 s each on one H100.", "RPBE points that settle a saddle, and its search for lower states, in the DFT code, 4 runs (97 atoms): 24 to 35 s each on one H100."]}